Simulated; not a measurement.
{"series": "Capture at the levels of W_i in wurtzite GaN", "what_changes": "the charge", "about": "These values are gathered from the members' own records, and the series may have further members that aren't given here. A pair of members is compared in the methods that have both. The methods disagree on it if two put it in opposite orders, each by more than any stated margin, and it's otherwise too close to tell if one is within that margin. Signs are counted likewise. A percentage is null where the mean size is within the margin. Agreement between methods doesn't show that they're right.", "quantities": [{"quantity": "the level above the valence band, in eV", "methods_and_checks": ["DFT, in supercells of 120 to 224 sites, with the screened hybrid HSE06, r²SCAN with 1/ε∞ of exact exchange (DD-r²SCAN), the middle-range hybrid HISS and plain r²SCAN. Each has its own band edges and its own curves, along the line between the two charges' minima. A small v is a vacancy. HSE06's levels passed their lab check, missing 55 measured ones, mostly in Si, Ge and GaN, by 0.13 eV on average (10% of the gap), while HISS's and r²SCAN's failed it. HSE06's differences within a host missed by 0.14 eV, nearly their own mean size, its only three in oxides were about 0.4 eV too shallow, and no gate oxide or silicon nitride was checked."], "members": [{"member": "(+5/+4)", "note": "Its own record has further notes. It's outside the gap in r²SCAN.", "HSE06": 0.34, "DD-r²SCAN": 0.57, "HISS": 0.69, "r²SCAN": -0.13}, {"member": "(+1/0)", "note": "Its own record has further notes.", "HSE06": 2.76, "DD-r²SCAN": 3.04, "HISS": 3.2, "r²SCAN": 2.24}], "agreement": {"margin": 0.03, "all methods": {"on_each_pair's_order": {"disagree": 0}}, "DD-r²SCAN against HSE06": {"on_each_member's_sign": {"agree": 2, "disagree": 0}, "on_each_pair's_order": {"disagree": 0}, "mean_difference": 0.255, "mean_absolute_difference_as_percent_of_the_mean_size": 16.5, "mean_absolute_difference_in_changes_between_members_as_percent_of_their_mean_size": 2.1}, "HISS against HSE06": {"on_each_member's_sign": {"agree": 2, "disagree": 0}, "on_each_pair's_order": {"disagree": 0}, "mean_difference": 0.395, "mean_absolute_difference_as_percent_of_the_mean_size": 25.5, "mean_absolute_difference_in_changes_between_members_as_percent_of_their_mean_size": 3.7}, "r²SCAN against HSE06": {"on_each_pair's_order": {"disagree": 0}, "mean_difference": -0.495, "mean_absolute_difference_as_percent_of_the_mean_size": 31.9, "mean_absolute_difference_in_changes_between_members_as_percent_of_their_mean_size": 2.1}}}, {"quantity": "the mean of the two charges' relaxation energies, in eV", "methods_and_checks": ["DFT, in supercells of 120 to 224 sites, with the screened hybrid HSE06, r²SCAN with 1/ε∞ of exact exchange (DD-r²SCAN), the middle-range hybrid HISS and plain r²SCAN. Each has its own band edges and its own curves, along the line between the two charges' minima. A small v is a vacancy. These missed their lab check: 20 in HSE06, mostly in GaN, were too large by 0.17 eV on average (53% of their mean), as an offset and not a factor, though changes within a host were good to 28%."], "members": [{"member": "(+5/+4)", "note": "Its own record has further notes.", "HSE06": 0.67, "DD-r²SCAN": 0.69, "HISS": 0.73, "r²SCAN": 0.64}, {"member": "(+1/0)", "note": "Its own record has further notes.", "HSE06": 0.54, "DD-r²SCAN": 0.54, "HISS": 0.55, "r²SCAN": 0.52}], "agreement": {"margin": 0.03, "all methods": {"on_each_member's_sign": {"agree": 2, "disagree": 0}, "on_each_pair's_order": {"disagree": 0}}, "DD-r²SCAN against HSE06": {"on_each_member's_sign": {"agree": 2, "disagree": 0}, "on_each_pair's_order": {"disagree": 0}, "mean_difference": 0.01, "mean_absolute_difference_as_percent_of_the_mean_size": 1.7, "mean_absolute_difference_in_changes_between_members_as_percent_of_their_mean_size": 15.4}, "HISS against HSE06": {"on_each_member's_sign": {"agree": 2, "disagree": 0}, "on_each_pair's_order": {"disagree": 0}, "mean_difference": 0.035, "mean_absolute_difference_as_percent_of_the_mean_size": 5.8, "mean_absolute_difference_in_changes_between_members_as_percent_of_their_mean_size": 38.5}, "r²SCAN against HSE06": {"on_each_member's_sign": {"agree": 2, "disagree": 0}, "on_each_pair's_order": {"disagree": 0}, "mean_difference": -0.025, "mean_absolute_difference_as_percent_of_the_mean_size": 4.1, "mean_absolute_difference_in_changes_between_members_as_percent_of_their_mean_size": 7.7}}}, {"quantity": "the classical barrier to capturing an electron, in eV, where the level is in the gap and the curves give one under 2.5", "methods_and_checks": ["DFT, in supercells of 120 to 224 sites, with the screened hybrid HSE06, r²SCAN with 1/ε∞ of exact exchange (DD-r²SCAN), the middle-range hybrid HISS and plain r²SCAN. Each has its own band edges and its own curves, along the line between the two charges' minima. A small v is a vacancy. These missed their lab check: half of 16 in HSE06 were 0.12 to 2.3 eV where the measured activation energy is under 0.09, so a high one doesn't show that the real capture is slow."], "members": [{"member": "(+5/+4)", "note": "Its own record has further notes. HSE06's rests on an extended curve."}, {"member": "(+1/0)", "note": "Its own record has further notes.", "HSE06": 0.0, "DD-r²SCAN": 0.0, "HISS": 0.04, "r²SCAN": 0.08}]}, {"quantity": "the classical barrier to capturing a hole, in eV, where the level is in the gap and the curves give one under 2.5", "methods_and_checks": ["DFT, in supercells of 120 to 224 sites, with the screened hybrid HSE06, r²SCAN with 1/ε∞ of exact exchange (DD-r²SCAN), the middle-range hybrid HISS and plain r²SCAN. Each has its own band edges and its own curves, along the line between the two charges' minima. A small v is a vacancy. These missed their lab check: half of 16 in HSE06 were 0.12 to 2.3 eV where the measured activation energy is under 0.09, so a high one doesn't show that the real capture is slow."], "members": [{"member": "(+5/+4)", "note": "Its own record has further notes.", "HSE06": 0.04, "DD-r²SCAN": 0.0, "HISS": 0.0}, {"member": "(+1/0)", "note": "Its own record has further notes. HSE06's is over 2.5. r²SCAN's rests on an extended curve."}]}]}